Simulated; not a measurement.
{"fragment": "I", "formula": "I", "covered_by": "N(CH3)2*, 6 in the cell, or 3.9 a nm²", "face": "NbSi₂(10-12)", "about": "Part of a network of reactions for the thermal atomic layer deposition of NbSi2 on itself. The slab was cut from the crystal at rev-vdW-DF2's lattice (a = 4.810, c = 6.607 Å), and is 7.6 Å thick, with its lowest 52% of atoms held and Si outermost. In rev-vdW-DF2 it had the lowest surface energy, by only 1 to 3%, of 24 endings of 6 low-index faces that aren't polar, each in its smallest cell, at chemical potentials midway between those of the film's equilibria with its two neighbouring solids. In rev-vdW-DF2's tests of this slab with Cl, CO and an adatom, a finer k-mesh than the energies' moved an energy of adsorption by up to 0.006 eV (0.5%), a wider cell (where the site was the same) by 0.01 eV (1.0%), and more held layers by 0.03 eV (2.5%), where the percentages are of those energies' mean size.", "method": "Plane-wave PAW DFT in our DFT code. rev-vdW-DF2 made the structures and vibrations, from starts that learned potentials proposed, and r²SCAN+rVV10, optB88-vdW and RPBE are single points on those structures. optB88-vdW is close kin to rev-vdW-DF2, so their agreement shows little. RPBE has no dispersion, so it binds large fragments too weakly, to the slab and to each other. A star marks what is adsorbed. Energies are electronic, with no zero-point energy unless they say so. PET-MAD ran with D3 dispersion. The slab is Nb27Si60, with its lowest 45 atoms held, in a cell of 1.53 nm² by 25 Å, with a dipole correction. Its k-mesh is 2×2 shifted for structures and 3×3 shifted for energies, which are extrapolated from a Gaussian smearing of 0.2 eV. Each energy had a search for lower electronic states. rev-vdW-DF2's also tested for a magnet, and the other methods have spin only where it found one. In a bond or a structure the slab's atoms are marked (s) and the layer's (l), and z is from the slab's highest atom under the layer alone. Atoms count as bonded within 1.22 times the sum of their covalent radii plus 0.1 Å, and hollows of different stacking aren't told apart. Wavenumbers are with the slab held still, so by the reduced mass the stretch of a bond to one of its atoms is too low, by up to about half where that atom is much the lighter. The layer is held still too, so the stretch of a heavy atom's bond to one of its light atoms can be several times too low. The layer's copies are spectators, and whatever the equation names is added to them. Every structure has that same count, which stay whole on the slab but are arranged anew, and its energy is taken against the layer alone, as its own search arranged it, which needn't be the lowest way. What is added can squeeze the spectators into the rest of a small cell, which can cost more than on a wide face at this coverage. Only a metal atom that is added, bare or in a complex, may bond to spectators, and not if one of its ligands is their like. Any other bond to one counts as another species, and so as another step. Whether such a layer would form, or last at a process's temperature, isn't tested here.", "the_layer_alone_in_rev-vdW-DF2": {"copies_by_their_bonds": {"N to 1 Nb and 1 Si": 3, "N to 1 Si": 3}}, "known_errors": ["Against 9 binding energies of H, O and small molecules on Ru, Rh and Ir, derived from measurements, the mean absolute error was 0.33 eV (29% of the mean size) in rev-vdW-DF2, 0.49 (43%) in r²SCAN+rVV10, 0.33 (29%) in optB88-vdW and 0.29 (25%) in RPBE. In rev-vdW-DF2, all of them were too strong. RPBE's error is mostly that of NH₃ and two alkanes, which it binds too weakly or not at all. In rev-vdW-DF2, 7 differences between them of over 0.2 eV (0.61 on average) were 25% off, and 100% had the right sign. So rev-vdW-DF2 missed our pass mark (0.2 eV and 25%, with differences under 50% off and 85% right in sign). Trends between faces are barely tested. No measured case had a halogen, a precursor or a large ligand, or was on Mo or a compound.", "That check is of clean faces. Among spectators only two values were checked, water's binding among O on Ru and CO's barrier to burning among O on Rh (with 0.44 of a layer, against the measured 0.5), and the mean absolute error was 0.18 eV (20% of the mean size) in rev-vdW-DF2, 0.33 (37%) in r²SCAN+rVV10, 0.18 (21%) in optB88-vdW and 0.27 (30%) in RPBE. These are too few for a pass.", "A lower arrangement may exist. A fragment that is no step's reactant has seldom had such a start.", "Of 161 random states and tops on covered faces, a search twice as long from another seed found one lower by over 0.1 eV for 29 (18%), by 1.12 eV at most, and only a higher one for 25. It found one for 1 of the 2 that had none.", "In 14 random cases with no spin in the narrower cells, VASP's r²SCAN+rVV10 gave the saddles' heights over their two ends within 0.008 eV of this program's on average (1.0% of their mean size), and 0.04 eV at worst."], "search": "The learned potential PET-MAD relaxed 62 starts, and then 32 changes to the lowest. Another learned potential relaxed the lowest again. DFT relaxed 5 of the proposed structures.", "reaction": "I(g) → I*", "its_energy_eV": {"covered": {"rev-vdW-DF2": -2.5, "r²SCAN+rVV10": -2.56, "optB88-vdW": -2.48, "RPBE": -1.5, "range": "1.06 eV, 47% of their mean size (0.08 eV without RPBE)", "signs": "agree"}, "clean": {"rev-vdW-DF2": -2.82, "r²SCAN+rVV10": -2.89, "optB88-vdW": -2.77, "RPBE": -2.25}}, "rise_from_the_clean_face_eV": {"rev-vdW-DF2": 0.31, "r²SCAN+rVV10": 0.33, "optB88-vdW": 0.29, "RPBE": 0.75, "range": "0.46 eV, 110% of their mean size (0.04 eV without RPBE)", "signs": "agree"}, "in_rev-vdW-DF2": {"bonded": "I to 1 Nb and 1 Si", "bonded_on_the_clean_face": "I to 1 Nb and 1 Si", "bonds_to_the_slab_Å": {"I1–Si(s)": [2.77], "I1–Nb(s)": [2.95]}, "bader_charge_e": -0.41, "work_function_eV": {"the_layer_alone": 3.46, "with_it": 3.54}, "wavenumbers_cm-1": "61 80 105", "to_the_nearest_spectators_Å": ["I1–H(l) 2.85", "I1–H(l) 2.88", "I1–C(l) 3.52"], "structure_Å": "I1 0.00 0.00 1.26; Nb(s) 0.40 -1.20 -1.41; Si(s) 1.30 1.36 -0.79; H(l) -0.43 -2.81 1.28; H(l) 0.49 2.82 1.49; C(l) 3.47 0.19 1.82"}, "run_times": ["a search for a fragment's layers with the learned potential PET-MAD (195 atoms): 8,173 s on 16 vCPUs (AMD EPYC).", "anneals by molecular dynamics, and relaxations with a learned potential, and not DFT (141 atoms): 118 s on one shared H100.", "relaxations with a learned potential, and not DFT, 2 runs (141 to 142 atoms): 2 to 3 s each on one shared H100.", "rev-vdW-DF2 relaxation of a slab in our DFT code, 10 runs (141 to 142 atoms): 134 to 577 s each on 16 vCPUs (AMD EPYC, Intel Xeon).", "rev-vdW-DF2 single point on a slab in our DFT code, with a search for lower electronic states, 3 runs (141 to 142 atoms): 25 to 428 s each on 16 vCPUs (AMD EPYC, Intel Xeon).", "a search for a fragment's poses with the learned potential PET-MAD (88 atoms): 99 s on 16 vCPUs (AMD EPYC).", "a search for a fragment's poses among spectators with the learned potential PET-MAD (142 atoms): 715 s on 16 vCPUs (Intel Xeon).", "r²SCAN+rVV10 single point on a slab in our DFT code, with a search for lower electronic states, 2 runs (141 to 142 atoms): 136 to 207 s each on 16 vCPUs (AMD EPYC).", "optB88-vdW single point on a slab in our DFT code, with a search for lower electronic states, 2 runs (141 to 142 atoms): 76 to 122 s each on 16 vCPUs (AMD EPYC, Intel Xeon).", "RPBE single point on a slab in our DFT code, with a search for lower electronic states, 2 runs (141 to 142 atoms): 58 to 77 s each on 16 vCPUs (AMD EPYC, Intel Xeon).", "rev-vdW-DF2 force constants of an adsorbate by finite differences in our DFT code (142 atoms): 92 s on 16 vCPUs (AMD EPYC)."]}